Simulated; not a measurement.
{"reaction": "HfMe2 → HfMe + Me", "what": "Loss of Me from dimethylhafnium as a radical, in the gas", "ligands": {"Me": "methyl"}, "about": "Each species is calculated as one uncharged molecule in vacuum, in its lowest form found, whatever its form in a real solid, liquid or vapour. Molecules are chosen to fill series, and some have never been made.", "series": ["Loss of Me from MMe2 as a radical, in the gas", "Loss of X from HfX2 as a radical, in the gas", "Loss of Me from HfMeₙ as a radical, in the gas"], "method": {"program": "The DFT code, in Gaussian basis sets, with all electrons and scalar relativity (X2C).", "structures": "Shapes, conformers and spins were searched with the learned potential OrbMol-v2. The lowest few of each spin were then relaxed in PBE0-D3(BJ), which also gave the harmonic vibrations. That used x2c-TZVPPall on C and H, and the energies' basis on other atoms.", "energies": "Single points on those structures, each with a search for lower electronic states, in x2c-TZVPPall (quadruple zeta from K on) with added diffuse functions, and with no counterpoise correction. Open shells are unrestricted, and so is a singlet where that lowers it. Each species has the spin that is lowest in ωB97M-V, which is the main method. ωB97M(2) is a double hybrid. Its second-order term can fail badly for a partly filled d shell, above all in the first row.", "CCSD(T)": "On restricted Hartree–Fock orbitals, in x2c-TZVPPall, plus MP2's change on going to x2c-QZVPPall with added diffuse functions. Hf to Hg instead have cc-pwCVTZ-PP and cc-pwCVQZ-PP, with core potentials. The valence is correlated, with any shells just under it, and the rest is frozen. It isn't extrapolated to a complete basis.", "thermal_terms": "An ideal gas at 1 bar, of rigid rotors with PBE0-D3(BJ)'s unscaled harmonic vibrations. The entropy of modes under about 100 cm⁻¹ is damped by Grimme's formula. Only one conformer counts, so entropies and free energies of floppy molecules are rough. All the methods share these terms, and the spin–orbit shift.", "charges_and_bond_orders": "Intrinsic charges and spin populations come from the DFT code's own form of intrinsic atomic orbitals, and bond orders are Wiberg–Mayer indices in similar orbitals.", "spin_orbit_coupling": "Its shift is that of self-consistent two-component PBE0, in a triple-zeta basis with spin–orbit core potentials on heavy atoms. A light degenerate radical has its first-order lowering instead, and a free F, Cl or Br atom has its hydride's shift plus that lowering (an atom's from the DFT code's built-in PBE atom)."}, "check_against_measurements": "This reaction counts as unchecked, as the check had too few cases like it. On 30 measured transition metals' bond enthalpies (nearly all to F, Cl or methyl, and none of them to Zr or Hf), ωB97M-V is off by a mean of 18 kJ/mol (4.8%), and passes the marks that were set beforehand.", "check_of_the_search": "Of 139 random reactions that were searched again, with 2.5 times the effort and other random starts, 0 of 263 species and 2 of 32 saddles came out over 4 kJ/mol lower. The largest fall in a barrier was 41 kJ/mol (13%). The reaction enthalpies moved by a mean of 0.1 kJ/mol (0.04%). That leaves out 1 whose repeat hadn't ended.", "doubts": ["HfMe has a degenerate ground state, whose spin–orbit lowering (about 16 kJ/mol to first order) is treated only roughly, and may be missed in part or wholly. Every method shares that error."], "products_less_reactants": {"enthalpy_at_298_K_kJ_per_mol": {"ωB97M-V": 297.9, "PBE0-D3(BJ)": 302.1, "r²SCAN-D4": 296.9, "ωB97M(2)": 304.9, "CCSD(T)": 300.2}, "agreement": "The 5 values agree on its sign. They span 8 kJ/mol, or 3% of ωB97M-V's.", "its_parts_kJ_per_mol": {"ωB97M-V electronic energy": 313.9, "spin–orbit shift": -8.7, "PBE0-D3(BJ) zero-point energy": -10.0, "heating to 298 K": 2.7}, "PBE0-D3(BJ)_entropy_at_298_K_J_per_mol_K": 133, "ωB97M-V_Gibbs_energy_at_1_bar_kJ_per_mol": {"298 K": 258, "500 K": 231, "700 K": 204}, "D3(BJ)_dispersion's_part_of_PBE0's_value_kJ_per_mol": 5.4}, "the_broken_bond_in_PBE0-D3(BJ)": {"ligand": "Me", "distances_Å": {"Hf–C": 2.151}, "bond_order": 0.95, "relaxed_force_constant_N_per_m": 190, "ligand's_intrinsic_charge_e": -0.38, "ligand's_Bader_charge_e": -0.58, "electronic_energy_to_part_the_unrelaxed_fragments_kJ_per_mol": 355, "their_relaxation_afterwards_kJ_per_mol": {"the rest": -1, "the ligand": -37}}, "ceilings_on_the_rate": {"method": "A rough ceiling, as no path was searched: the equilibrium constant, times the rate at which the two products would rejoin if every collision of hard spheres 5 Å across did so, and at most kT/h. A barrier to rejoining, a change of spin or the need to line up makes the real rate lower, perhaps by powers of ten. It's the forward rate alone, in the high-pressure limit, so a small molecule at a reactor's pressure can be far slower, and a surface far faster. The rates aren't checked against measurements, and an error of 10 kJ/mol changes one 8-fold at 300 °C. The methods share their entropies, whose error can be tenfold too, and isn't in the spread.", "200 °C": {"log10_of_the_rate_per_s": {"ωB97M-V": -15.9, "PBE0-D3(BJ)": -16.3, "r²SCAN-D4": -15.8, "ωB97M(2)": -16.7, "CCSD(T)": -16.1}, "spread_across_methods_in_powers_of_ten": 0.9, "in_ωB97M-V": {"set_by": "the products' parting", "ΔH_kJ_per_mol": 297, "log10_of_the_prefactor_of_exp(−ΔH/RT)_per_s": 16.9}}, "300 °C": {"log10_of_the_rate_per_s": {"ωB97M-V": -10.2, "PBE0-D3(BJ)": -10.6, "r²SCAN-D4": -10.1, "ωB97M(2)": -10.8, "CCSD(T)": -10.4}, "spread_across_methods_in_powers_of_ten": 0.7, "in_ωB97M-V": {"set_by": "the products' parting", "ΔH_kJ_per_mol": 296, "log10_of_the_prefactor_of_exp(−ΔH/RT)_per_s": 16.8}}, "400 °C": {"log10_of_the_rate_per_s": {"ωB97M-V": -6.2, "PBE0-D3(BJ)": -6.5, "r²SCAN-D4": -6.1, "ωB97M(2)": -6.7, "CCSD(T)": -6.4}, "spread_across_methods_in_powers_of_ten": 0.6, "in_ωB97M-V": {"set_by": "the products' parting", "ΔH_kJ_per_mol": 295, "log10_of_the_prefactor_of_exp(−ΔH/RT)_per_s": 16.7}}}, "species": [{"species": "HfMe2", "name": "dimethylhafnium", "formula": "C2H6Hf", "spin": "singlet", "spins_tried": ["singlet", "triplet"], "electronic_energies_of_other_low_spins_over_this_one_kJ_per_mol": {"triplet": {"ωB97M-V": 49.7, "PBE0-D3(BJ)": 27.8, "r²SCAN-D4": 22.7, "ωB97M(2)": 42.3}}, "starts_relaxed": {"by the learned potential": 34, "by DFT, until clearly higher": 2}, "in_PBE0-D3(BJ)": {"bonds_to_the_centre": [{"ligand": "Me", "count": 2, "distances_Å": {"Hf–C": 2.151}, "bond_order": 0.95, "relaxed_force_constant_N_per_m": 190, "ligand's_intrinsic_charge_e": -0.38}], "angles_degrees": {"C–Hf–C": [125]}, "centre's_charge_e": {"intrinsic": 0.75, "Bader": 1.16}, "dipole_moment_D": 0.01, "highest_filled_level_eV": -4.83, "orbital_gap_eV": 3.38, "zero_point_energy_kJ_per_mol": 172.8, "entropy_at_298_K_J_per_mol_K": 336, "strongest_harmonic_infrared_bands_[cm⁻¹,km/mol]": [[396, 7], [522, 52], [586, 8], [1150, 90], [1406, 25]], "atoms_Å": "Hf 0.000 0.000 0.000; C -1.643 1.224 0.654; H -1.883 1.342 1.712; H -1.447 2.225 0.231; H -2.533 0.819 0.142; C 1.308 -1.093 1.311; H 1.239 -2.145 0.983; H 1.185 -1.065 2.395; H 2.326 -0.739 1.071"}}, {"species": "HfMe", "name": "methylhafnium", "formula": "CH3Hf", "spin": "doublet", "⟨S²⟩_in_ωB97M-V": 0.764, "spins_tried": ["doublet", "quartet"], "starts_relaxed": {"by the learned potential": 34, "by DFT, until clearly higher": 10}, "in_PBE0-D3(BJ)": {"bonds_to_the_centre": [{"ligand": "Me", "count": 1, "distances_Å": {"Hf–C": 2.134}, "bond_order": 1.01, "relaxed_force_constant_N_per_m": 220, "ligand's_intrinsic_charge_e": -0.34}], "centre's_charge_e": {"intrinsic": 0.34, "Bader": 0.55}, "centre's_intrinsic_spin_population": 1.03, "dipole_moment_D": 0.37, "highest_filled_level_eV": -4.46, "orbital_gap_eV": 2.89, "zero_point_energy_kJ_per_mol": 84.6, "entropy_at_298_K_J_per_mol_K": 274, "strongest_harmonic_infrared_bands_[cm⁻¹,km/mol]": [[306, 2], [507, 15], [1138, 63], [1357, 30], [1389, 11]], "atoms_Å": "Hf 0.000 0.000 0.000; C 0.440 1.890 -0.887; H 0.454 1.810 -1.982; H 1.427 2.229 -0.542; H -0.312 2.638 -0.601"}}, {"species": "Me", "name": "methyl radical", "formula": "CH3", "smiles": "[CH3]", "spin": "doublet", "⟨S²⟩_in_ωB97M-V": 0.753}], "run_times": ["search over shapes, conformers and spins, with the learned potential OrbMol-v2, 3 runs (4 to 9 atoms): 14 to 34 s each on 4 vCPUs (AMD EPYC).", "PBE0-D3(BJ) relaxations and vibrations, in the DFT code, 3 runs (4 to 9 atoms): 14 to 927 s each on 4 vCPUs (AMD EPYC, Intel Xeon).", "single points in four functionals, with PBE0's charges and bond orders, in the DFT code, 4 runs (4 to 9 atoms): 15 to 341 s each on 4 vCPUs (AMD EPYC).", "PBE0 single points without and with spin–orbit coupling, in the DFT code, 3 runs (4 to 9 atoms): 3 to 86 s each on 4 vCPUs (AMD EPYC).", "CCSD(T) in a triple-zeta basis, and MP2 in a quadruple-zeta one, in the DFT code (9 atoms): 36 s on 16 vCPUs (AMD EPYC).", "CCSD(T) in a triple-zeta basis, and MP2 in a quadruple-zeta one, in the DFT code (5 atoms): 114 s on 8 vCPUs (AMD EPYC).", "CCSD(T) in a triple-zeta basis, and MP2 in a quadruple-zeta one, in the DFT code (4 atoms): 4 s on 4 vCPUs (AMD EPYC).", "PBE0-D3(BJ) single points of the two unrelaxed fragments, in the DFT code (5 atoms): 20 s on 4 vCPUs (AMD EPYC)."]}